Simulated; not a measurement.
{"formula": "Si2(CN2)N2", "space_group": "Aea2", "property": "Seebeck coefficient against doping and temperature", "of": {"carriers": "holes"}, "method": {"name": "Boltzmann equation at a constant relaxation time, on r²SCAN's bands with spin–orbit coupling", "program": "The DFT code and BoltzTraP2 26.3.1"}, "notes": ["BoltzTraP2 interpolated the bands from 308 k-points that symmetry leaves distinct, and misses further points near the edges by about 1 meV.", "Each mass is that of one parabolic band with as many holes and the same conductivity or Seebeck coefficient.", "The values without an axis are for grains of all orientations side by side.", "While one sign of carrier conducts, the coefficient depends on how the relaxation time changes with energy, and not on its length. The second set of values has scattering in proportion to the density of states, which in doped crystals missed measurements by more, nearly always falling short, and sometimes had the wrong sign.", "Doping only moves the Fermi level in the static crystal's bands, which is crude at 10²¹ per cm³. Phonon drag and polarons are left out, and whether the crystal can be so doped or so heated isn't calculated.", "The remaining notes are on the crystal's structure and ground state.", "The gap in r²SCAN is typically 20 to 30% too narrow, by our tests."], "caution": "Some of these results are doubtful; see the notes after them.", "structure": {"cell": {"a": 5.469, "b": 13.925, "c": 4.85}, "sites": [["Si", "8b", 0.0971, 0.2023, 0], ["C", "4a", 0, 0, 0.0489], ["N", "8b", 0.0286, 0.0856, 0.0551], ["N", "8b", 0.1257, 0.2281, 0.6543]], "relaxed_in": "r²SCAN", "starting_structure": "a calculated one from the Materials Project"}, "values": {"net_doping_per_cm3": [1e+18, 1e+19, 1e+20, 1e+21], "seebeck_coefficient_microvolt_per_K": {"300 K": [714, 516, 322, 151], "600 K": [816, 618, 420, 229], "900 K": [857, 658, 460, 264]}, "seebeck_coefficient_with_scattering_by_density_of_states_microvolt_per_K": {"300 K": [620, 422, 230, 72], "600 K": [755, 557, 361, 183], "900 K": [830, 632, 435, 247]}, "seebeck_coefficient_by_axis_microvolt_per_K": {"a": {"300 K": [711, 513, 318, 150], "600 K": [827, 628, 431, 242], "900 K": [864, 666, 467, 271]}, "b": {"300 K": [714, 516, 322, 151], "600 K": [812, 614, 416, 224], "900 K": [855, 657, 458, 262]}, "c": {"300 K": [717, 519, 324, 153], "600 K": [813, 615, 417, 225], "900 K": [850, 652, 453, 256]}}, "conductivity_over_relaxation_time_1e18_per_ohm_m_s": {"300 K": [0.0088, 0.088, 0.86, 7.0], "600 K": [0.0057, 0.057, 0.57, 5.2], "900 K": [0.0047, 0.047, 0.47, 4.5]}, "conductivity_over_relaxation_time_by_axis_1e18_per_ohm_m_s": {"a": {"300 K": [0.0067, 0.067, 0.65, 5.2], "600 K": [0.0045, 0.045, 0.44, 4.2], "900 K": [0.0038, 0.038, 0.38, 3.7]}, "b": {"300 K": [0.015, 0.15, 1.5, 12], "600 K": [0.0099, 0.099, 0.98, 9.0], "900 K": [0.0079, 0.079, 0.79, 7.5]}, "c": {"300 K": [0.0043, 0.043, 0.42, 3.5], "600 K": [0.0028, 0.028, 0.28, 2.6], "900 K": [0.0023, 0.023, 0.23, 2.2]}}, "fermi_level_below_the_valence_band_top_eV": {"300 K": [-0.15, -0.09, -0.02, 0.05], "600 K": [-0.37, -0.25, -0.13, 0.0], "900 K": [-0.61, -0.43, -0.25, -0.06]}, "conductivity_mass_in_electron_masses": {"300 K": [3.2, 3.2, 3.3, 4.0], "600 K": [4.9, 4.9, 5.0, 5.4], "900 K": [6.0, 6.0, 6.0, 6.3]}, "seebeck_mass_in_electron_masses": {"300 K": [5.5, 5.5, 5.6, 6.2], "600 K": [6.1, 6.1, 6.1, 6.1], "900 K": [5.5, 5.6, 5.5, 5.5]}, "highest_power_factor_over_relaxation_time_1e10_W_per_m_K2_s": {"300 K": 16, "600 K": 27, "900 K": 31}, "doping_at_that_power_factor_per_cm3": {"300 K": 1e+21, "600 K": 1e+21, "900 K": 1e+21}, "seebeck_coefficient_at_that_power_factor_microvolt_per_K": {"300 K": 153, "600 K": 229, "900 K": 264}, "gap_of_these_bands_eV": 4.93}, "ground_state": {"method": "r²SCAN", "program": "dft", "energy_above_hull_meV_per_atom": 85, "magnetic_order": "none"}, "notes_on_the_results": {"notes": ["The bands have a gap of 4.93 eV, against a gap of 4.93 eV without spin–orbit coupling.", "Within 0.3 eV of their top, the valence bands have maxima at a point near k = (0.31, 1, 0) (2 valleys), at Γ (one valley, 0.03 eV lower), at the zone-boundary point k = (0.5, 1, 0) (one valley, with one spin, 0.09 eV lower) and at the zone-boundary point k = (0, 0.5, 0.5) (2 valleys, 0.12 eV lower). Here k is in the reciprocal axes of the conventional cell. Valleys with a barrier of under 15 meV between them count as one. Where the coupling parts the spins, a valley that is named for a point may lie beside it.", "The highest power factor is sought among the dopings of 10¹⁷ to 10²¹ per cm³ that give the coefficient the carriers' own sign, and leave the Fermi level within 0.5 eV of the gap. At 600 and 900 K it is still rising at one of those limits."], "on_the_method": {"known_error": "In our only tests with gaps over 1 eV in r²SCAN, on three oxides and TiCoSb, whose gaps reach 2.2 eV, it fell short of all 14 measured coefficients, typically by a third."}}, "run_times": {"this_property": ["r²SCAN+SOC single point with band energies, 3 runs (14 atoms, 75 k-points): from 15 s (bands at 42 k-points) to 50 s (bands at 201 k-points) on 16 vCPUs (AMD EPYC), summing to 98 s.", "BoltzTraP2, band interpolation and Boltzmann transport (14 atoms, 20 bands, 308 irreducible k-points): 12 s on 4 vCPUs (AMD EPYC).", "BoltzTraP2, band interpolation and search for valleys (14 atoms, 20 bands, 308 irreducible k-points): 5 s on 4 vCPUs (AMD EPYC).", "Together these used 27 vCPU-minutes."]}}